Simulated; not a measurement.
{"material": "CoSi on 4H-SiC(0001)", "family": "contacts to silicon carbide", "design": {"semiconductor": "4H-SiC", "face": "(0001)", "contact": "CoSi"}, "name": "CoSi on 4H-SiC(0001)", "semiconductor": "4H-SiC", "semiconductor_face": "(0001)", "contact": "CoSi", "contact_structure": "FeSi type", "contact_space_group": "P2_13", "spin": "none, so any magnetic order is left out", "terminating_element": null, "segregated_element": null, "method": "Periodic cells of alternating semiconductor and contact, each with two interfaces and its own orientation of the contact, which takes the strain. The learned potential PET-MAD chose each cell's endings and arrangement. Our DFT code then relaxed all but the semiconductor's middle in r²SCAN (PAW, 480 eV). A barrier joins r²SCAN's Fermi level to the bulk's HSE06 band edges through the electrostatic potential in that middle, with spin–orbit coupling in the valence edge. It is the named face's, and the interface energy is the mean of that face's and the opposite one's. The interface energy is against the bulk semiconductor and the strained contact, whose strain energy is the learned potential's, at the chemical potentials given, which are in the middle of any range that is left free, and against the pure element for any added atoms. That with no reservoir has each cell at the potentials that favour it least, of those that the two crystals allow. A relaxation has settled once its forces are under 0.12 eV/Å and the next step promises under 0.03 eV, or once they are under 0.35 eV/Å and two steps have gained under 0.03 eV.", "check_against_measurements": {"summary": "This method failed its comparison with measurements on such contacts. Against 8 published barriers of cleanly laid or reacted contacts on bare 6H-SiC, it was 0.39 eV off (root mean square), and 0.18 eV too high on average. Seven more, on oxygen-covered 3C-SiC, were 0.71 eV too low. Over all 15, the difference between two contacts was 0.51 eV off, which is worse than the 0.41 eV of predicting none, and had the right sign in only 12 of 23 pairs that differ by 0.2 eV or more. Most compounds, and interface energies, are unchecked. The calculated gaps are 0.11 to 0.14 eV under the measured ones in Hara's thesis (Kyoto University). So these values are this method's, and aren't known to be a real contact's.", "properties": {}}, "notes": ["with one cell, the barrier is that of the arrangement found, and another search could give a different one", "on this polar face the barrier is rough, as the potential's slope in the semiconductor's middle is followed in a straight line to the face", "every interface is clean and at 0 K; the search lets the outer 3 to 4 Å of each crystal mix, which for a reactive metal can take up most or all of the contact, as that may be only 11 Å thick", "the search is short and can miss the lowest arrangement, and the barriers have no image lowering or band bending", "the k-mesh is shifted to leave out the zone's centre, so states at a band's very edge aren't sampled; a negative barrier means that the Fermi level lies in the band, and its size is rough", "VASP supplied the band edges' small steps from the k-mesh to the true extrema, and the spin–orbit shift", "the search could add or remove outer atoms, so the element that meets the contact needn't be the one that usually ends this face"], "electron_barrier_eV": 1.24, "hole_barrier_eV": 1.89, "hse06_band_gap_eV": 3.14, "interface_energy_J_per_m2": 2.09, "interface_energy_with_no_reservoir_J_per_m2": 2.44, "values_are": "means over the cells", "cells_without_a_result": 0, "barrier_standard_error_eV": 0.27, "barrier_standard_error_is": "from the 0.27 eV by which such a contact's cells usually scatter", "chemical_potentials_against_the_elements_eV": {"Si": -0.36, "C": -0.36, "Co": -0.63}, "cells": [{"contact_face": "(111)", "contact_strains_percent": [-0.8, -0.8], "area_angstrom2": 32.8, "formula": "C32Co20Si56", "electron_barrier_eV": 1.24, "hole_barrier_eV": 1.89, "interface_energy_J_per_m2": 2.09, "rough_electron_barrier_at_the_opposite_face_eV": 0.87, "k_mesh": [6, 6, 1], "largest_force_eV_per_angstrom": 0.042, "relaxation_settled": true, "thickest_mixed_layer_angstrom": 0.0, "contact_atoms": 40, "contact_atoms_over_3.6_angstrom_from_the_semiconductors": 27, "structure_from_the_learned_potential": {"lattice_angstrom": [[6.152, 0.0, 0.0], [-3.076, 5.327, 0.0], [-3.07, 1.772, 35.412]], "species": ["Si", "Co", "Si", "Si", "Si", "Co", "Co", "Co", "Co", "Si", "Si", "Si", "Si", "C", "C", "C", "C", "Si", "Si", "Si", "Si", "C", "C", "C", "C", "Si", "Si", "Si", "Si", "C", "C", "C", "C", "Si", "Si", "Si", "Si", "C", "C", "C", "C", "Si", "Si", "Si", "Si", "C", "C", "C", "C", "Si", "Si", "Si", "Si", "C", "C", "C", "C", "Si", "Si", "Si", "Si", "C", "C", "C", "C", "Si", "Si", "Si", "Si", "C", "C", "C", "C", "Si", "Si", "Si", "Si", "Si", "Si", "Si", "Si", "Co", "Co", "Co", "Si", "Co", "Si", "Si", "Si", "Co", "Co", "Co", "Si", "Co", "Si", "Si", "Si", "Co", "Co", "Co", "Si", "Co", "Si", "Si", "Si", "Co", "Co", "Co"], "cartesian_positions_angstrom": [[-1.538, 4.441, -13.108], [4.614, 0.89, -12.939], [3.11, 2.447, -12.211], [0.564, 1.412, -12.212], [0.939, 4.136, -12.212], [3.107, 4.687, -11.29], [2.506, 0.293, -11.285], [-1.0, 3.011, -11.287], [1.536, 2.665, -10.64], [3.446, 1.769, -9.775], [-0.192, 1.461, -9.776], [1.363, 4.762, -9.774], [-1.541, 4.44, -9.692], [-0.002, 1.723, -7.874], [1.494, 4.464, -7.874], [3.12, 1.798, -7.873], [-1.539, 4.438, -7.858], [1.564, 0.904, -7.261], [0.001, 3.518, -7.262], [3.047, 3.564, -7.261], [4.613, 0.886, -7.19], [-0.002, 3.54, -5.365], [1.549, 0.89, -5.364], [3.068, 3.559, -5.364], [4.614, 0.887, -5.319], [1.532, 4.435, -4.718], [3.076, 1.782, -4.718], [-1.538, 4.439, -4.731], [0.006, 1.772, -4.718], [1.538, 4.44, -2.836], [3.076, 1.776, -2.836], [-1.538, 4.44, -2.836], [0.0, 1.776, -2.836], [0.0, 0.0, -2.205], [-1.538, 2.664, -2.205], [3.076, 0.0, -2.205], [1.538, 2.664, -2.205], [0.0, 0.0, -0.312], [-1.538, 2.664, -0.312], [3.076, 0.0, -0.312], [1.538, 2.664, -0.312], [1.538, 4.44, 0.312], [3.076, 1.776, 0.312], [-1.538, 4.44, 0.312], [0.0, 1.776, 0.312], [1.538, 4.44, 2.199], [3.076, 1.776, 2.199], [-1.538, 4.44, 2.199], [0.0, 1.776, 2.199], [0.0, 3.552, 2.83], [1.538, 0.888, 2.83], [3.076, 3.552, 2.83], [4.614, 0.888, 2.83], [-0.002, 3.551, 4.729], [1.541, 0.888, 4.729], [3.076, 3.556, 4.729], [4.614, 0.89, 4.729], [1.534, 4.439, 5.345], [3.077, 1.781, 5.345], [-1.537, 4.441, 5.355], [0.004, 1.774, 5.345], [0.01, 1.769, 7.238], [1.526, 4.438, 7.238], [3.079, 1.79, 7.238], [-1.537, 4.441, 7.262], [-1.52, 2.648, 7.863], [3.053, 5.324, 7.863], [3.084, 0.025, 7.863], [1.539, 2.666, 7.88], [-1.486, 2.633, 9.766], [3.021, 5.301, 9.766], [3.078, 0.062, 9.766], [1.538, 2.665, 9.792], [-1.539, 4.442, 10.219], [0.046, 1.72, 10.451], [1.462, 4.43, 10.453], [3.104, 1.847, 10.454], [-1.534, 4.436, 12.428], [0.412, 1.401, 12.908], [3.205, 2.31, 12.908], [1.018, 4.276, 12.91], [2.454, 0.399, 13.916], [-0.871, 3.005, 13.916], [3.047, 4.581, 13.918], [4.619, 0.886, 14.568], [1.546, 2.662, 14.81], [0.035, 4.215, 15.637], [3.646, 3.193, 15.638], [0.954, 0.578, 15.637], [-0.633, 2.146, 16.389], [3.079, 1.032, 16.388], [2.187, 4.804, 16.39], [1.544, 2.661, 17.166], [-1.53, 4.437, 17.464], [0.003, 0.664, 18.153], [0.586, 4.996, 18.153], [4.045, 2.326, 18.153], [2.43, 3.919, 18.912], [0.012, 2.799, 18.912], [2.19, 1.264, 18.912], [-1.533, 4.437, 19.745], [4.62, 0.885, 19.993], [3.076, 2.445, 20.687], [0.591, 1.443, 20.688], [0.964, 4.097, 20.688], [2.448, 0.365, 21.466], [3.079, 4.592, 21.466], [-0.897, 3.025, 21.467]]}, "structure_relaxed_in_r2scan": {"lattice_angstrom": [[6.152, 0.0, 0.0], [-3.076, 5.327, 0.0], [-3.072, 1.775, 35.371]], "species": ["Si", "Co", "Si", "Si", "Si", "Co", "Co", "Co", "Co", "Si", "Si", "Si", "Si", "C", "C", "C", "C", "Si", "Si", "Si", "Si", "C", "C", "C", "C", "Si", "Si", "Si", "Si", "C", "C", "C", "C", "Si", "Si", "Si", "Si", "C", "C", "C", "C", "Si", "Si", "Si", "Si", "C", "C", "C", "C", "Si", "Si", "Si", "Si", "C", "C", "C", "C", "Si", "Si", "Si", "Si", "C", "C", "C", "C", "Si", "Si", "Si", "Si", "C", "C", "C", "C", "Si", "Si", "Si", "Si", "Si", "Si", "Si", "Si", "Co", "Co", "Co", "Si", "Co", "Si", "Si", "Si", "Co", "Co", "Co", "Si", "Co", "Si", "Si", "Si", "Co", "Co", "Co", "Si", "Co", "Si", "Si", "Si", "Co", "Co", "Co"], "cartesian_positions_angstrom": [[-1.537, 4.439, -13.079], [4.614, 0.888, -12.888], [3.105, 2.443, -12.176], [0.564, 1.417, -12.176], [0.946, 4.13, -12.176], [3.11, 4.667, -11.242], [2.488, 0.3, -11.242], [-0.982, 3.023, -11.242], [1.538, 2.663, -10.511], [3.495, 1.743, -9.784], [-0.239, 1.43, -9.784], [1.356, 4.819, -9.785], [-1.538, 4.44, -9.682], [0.007, 1.727, -7.877], [1.491, 4.458, -7.878], [3.114, 1.806, -7.877], [-1.538, 4.44, -7.85], [1.565, 0.906, -7.262], [0.002, 3.519, -7.262], [3.046, 3.566, -7.262], [4.613, 0.888, -7.198], [-0.002, 3.54, -5.361], [1.549, 0.892, -5.361], [3.067, 3.56, -5.361], [4.614, 0.888, -5.323], [1.532, 4.436, -4.72], [3.076, 1.782, -4.72], [-1.538, 4.44, -4.732], [0.006, 1.772, -4.72], [1.538, 4.44, -2.836], [3.076, 1.776, -2.836], [-1.538, 4.44, -2.836], [0.0, 1.776, -2.836], [0.0, 0.0, -2.205], [-1.538, 2.664, -2.205], [3.076, 0.0, -2.205], [1.538, 2.664, -2.205], [0.0, 0.0, -0.312], [-1.538, 2.664, -0.312], [3.076, 0.0, -0.312], [1.538, 2.664, -0.312], [1.538, 4.44, 0.312], [3.076, 1.776, 0.312], [-1.538, 4.44, 0.312], [0.0, 1.776, 0.312], [1.538, 4.44, 2.199], [3.076, 1.776, 2.199], [-1.538, 4.44, 2.199], [0.0, 1.776, 2.199], [0.0, 3.552, 2.83], [1.538, 0.888, 2.83], [3.076, 3.552, 2.83], [4.614, 0.888, 2.83], [-0.002, 3.549, 4.724], [1.542, 0.886, 4.724], [3.076, 3.555, 4.724], [4.614, 0.888, 4.724], [1.534, 4.438, 5.347], [3.077, 1.781, 5.348], [-1.537, 4.439, 5.358], [0.005, 1.772, 5.347], [0.012, 1.765, 7.232], [1.525, 4.435, 7.232], [3.08, 1.79, 7.232], [-1.537, 4.44, 7.258], [-1.516, 2.644, 7.868], [3.049, 5.319, 7.868], [3.084, 0.027, 7.868], [1.539, 2.664, 7.882], [-1.478, 2.633, 9.762], [3.022, 5.292, 9.763], [3.075, 0.066, 9.763], [1.54, 2.663, 9.787], [-1.536, 4.439, 10.223], [0.054, 1.711, 10.462], [1.457, 4.426, 10.461], [3.108, 1.854, 10.462], [-1.535, 4.439, 12.426], [0.402, 1.388, 12.918], [3.215, 2.315, 12.918], [1.006, 4.287, 12.918], [2.456, 0.406, 13.901], [-0.872, 3.0, 13.901], [3.038, 4.584, 13.901], [4.617, 0.887, 14.553], [1.542, 2.663, 14.766], [0.024, 4.213, 15.63], [3.643, 3.203, 15.63], [0.958, 0.573, 15.63], [-0.628, 2.147, 16.376], [3.073, 1.042, 16.377], [2.18, 4.8, 16.376], [1.542, 2.663, 17.154], [-1.534, 4.439, 17.457], [0.0, 0.664, 18.143], [0.582, 4.997, 18.144], [4.044, 2.327, 18.143], [2.433, 3.918, 18.914], [0.01, 2.806, 18.914], [2.184, 1.264, 18.914], [-1.533, 4.438, 19.738], [4.618, 0.887, 19.99], [3.065, 2.445, 20.68], [0.592, 1.453, 20.68], [0.97, 4.091, 20.68], [2.451, 0.358, 21.479], [3.084, 4.602, 21.479], [-0.908, 3.028, 21.48]]}}], "notes_on_the_results": {"notes": ["the search could add or remove atoms at the chemical potentials given, as if from a reservoir, and the interface energy includes what that gained; had the two crystals been their only source, with pure elements left over, the same cells would give 2.44 J/m², or less if those elements reacted in turn"]}, "run_times": ["structure search with the learned potential PET-MAD (108 atoms): 507 s on 16 vCPUs (Intel Xeon).", "r²SCAN relaxation in our DFT code (108 atoms): 176 s on 16 vCPUs (AMD EPYC).", "r²SCAN single point in our DFT code (108 atoms): 643 s on 16 vCPUs (Intel Xeon)."]}